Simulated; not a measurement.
{"property": "hyperfine couplings of a paramagnetic defect, as ESR and ENDOR would see them", "host": "rutile TiO₂", "formula": "TiO2", "defect": "Rh on a site of Ti", "symbol": "Rh_Ti", "charge": 2, "spin_S": "3/2", "method": "Every coupling is calculated by DFT, and not measured, in the plane-wave PAW program VASP 6.6.1 (a patched build), with the tensors as in Szász, Hornos, Marsman and Gali (Phys. Rev. B 88, 075202). Each is under its method's name: the screened hybrid HSE06; DD-PBE0, an unscreened hybrid with a share of 1/ε∞ = 0.143 of exact exchange (with ε∞ from r²SCAN in our DFT code); the meta-GGA r²SCAN; or the GGA PBEsol. With less exact exchange a trapped carrier tends to spread further. The cell has 144 sites, on r²SCAN's lattice from our DFT code, with the Γ point alone, a cutoff of 400 eV and the PAW files O, Rh_sv_GW and Ti_sv. The starting structure and the spin came from an earlier search over sites, shapes and spins, in r²SCAN and HSE06 in our DFT code. HSE06 relaxed it at that spin, aiming at forces under 0.05 eV/Å. Each method was then made self-consistent at that one structure and spin, from HSE06's orbitals. The contact term includes VASP's perturbative term for the core's polarisation at O, Rh and Ti, which VASP finds with a GGA's potential in every method. No zero-field splitting is given, since this method can't give one for spins on heavier atoms or on separate anions. The calculation is scalar-relativistic, with no spin–orbit coupling, and so has no g shift and no orbital term. It has no vibrations either. Nuclear spins, moments and abundances are from EasySpin's table, after Stone (IAEA INDC(NDS)-0658 and 0650).", "lab_check": "For transition-metal guests' own nuclei, the method missed its check against 28 measured couplings: HSE06's median error in a coupling's size was 39%, with 8 within 30%. DD-PBE0's was 39%, r²SCAN's 51% and PBEsol's 48%. Even the 16 d³ and d⁵ ions of V to Fe, which have little orbital moment, were all too small in size in HSE06, by 30 to 57%. The 5 d⁷ and d⁸ ions of Co, Ni and Cu, whose orbital term is left out, were all too large, by 15 to 216%. For nuclei other than transition-metal guests' own, the method passed its check against 73 measured couplings of 45 centres: HSE06's median error in a coupling's size was 7%, with 65 within 30%. DD-PBE0's was 7%, r²SCAN's 10% and PBEsol's 19%. HSE06's median error in 16 measured quadrupole couplings' sizes was 8%, and 58 of 71 centres had the point group of their source's model. Signs weren't checked, and many of the measured values were read from abstracts or from others' tables. Another 8 measured centres have no finished calculation.", "known_error": "In tests in HSE06 on a few centres, the largest coupling of the atom with the most spin changed by up to 7% in a cell twice as large (5 centres, in SiC, AlN, Si₃N₄ and HfO₂), by up to 3% with a higher cutoff and finer grids (9 centres), and by under 1% when relaxed further (10). In the first two of those tests, weaker couplings changed by up to 11% and 6%. All of those were at the Γ point. For five more centres in smaller cells of InGaZnO₄, In₂O₃ and ZnO, three of them at a mean-value point, the higher cutoff and finer grids changed none by over 4%. In narrower gaps the spin reaches further, and the errors are larger: for Se⁺ in Si, in PBEsol, 512 sites on a mesh changed the nearest Si's coupling by about 20%, and a weaker one by over a factor of two. Each PAW file was tested on a few small radicals or free ions, against all-electron X2C in PySCF in the same functional, with the coupling's operator by our own code. Each isotope below has VASP's error in a for the worst test with s-like spin, and for the worst with pure p or d spin, whose a comes from polarisation alone, where there was such a test. Those errors are percentages of the all-electron HSE06 value, and a positive one lies on the side away from zero. With p or d spin, much of r²SCAN's and PBEsol's difference from HSE06 in a is this error in the core's treatment, so b and the atoms' spins compare the functionals more fairly. The field gradients weren't tested in that way. Quadrupole couplings of B, Zn, Ga, Ge and In may be somewhat off. Searching 47 defects again, with three times the random moves, found a state that was over 0.1 eV lower at 5 of their 154 stable charges (3%), all in oxides.", "definitions": "Couplings are for H = S·A·I, with the state's whole spin S, and include the sign of the isotope's magnetic moment. The isotropic part a is the contact term. The axial part b is half of the dipolar principal value of largest size, so an axial tensor has a + 2b along its axis and a − b across it. At g = 2, 28.0 MHz splits a line by 1 mT. Vzz is the electric field gradient's principal value of largest size, and η is |Vxx − Vyy|/|Vzz|. In the methods other than HSE06, b and Vzz are from the principal values whose axes lie nearest to HSE06's. An atom's spin is the net spin, in electrons, of all the space that is nearer to it than to any other atom, so a vacancy's is shared among its neighbours. The parts by angular momentum are those within its PAW sphere, which misses much of a diffuse orbital and can take in some of a neighbour's. Places are in Å from the defect's middle. They and the axes are in the Cartesian frame of the primitive cell below. A small v is a vacancy.", "notes": ["Another state, with Sz = 1/2, was relaxed too, and in HSE06 lies 0.00 eV above this one, which is too close to tell which is the ground state. That one has opposed spins, and so is a mixture of spin states, whose own energies usually lie further apart.", "Spin lies in the d shell of Rh. Except in high-spin d⁵ and octahedral d³, the missing orbital term can change its couplings by up to a factor of three, or even their sign."], "structure_in_HSE06": {"in_words": "One Rh lies on a 6-fold site of Ti, with 6 O at 1.82 to 1.97 Å.", "atoms_as_element_x_y_z_spin": ["Rh 0.00 0.00 0.00 1.31", "O 0.84 0.84 -1.37 0.62", "O 0.84 0.84 1.37 0.62", "O -0.93 -0.93 -1.45 0.10", "O -0.93 -0.93 1.45 0.10", "O 1.34 -1.44 0.00 0.02", "O -1.45 1.34 0.00 0.02"]}, "spin_on_all_atoms_by_element": {"HSE06": {"O": 1.76, "Rh": 1.31, "Ti": -0.07}, "DD-PBE0": {"O": 1.77, "Rh": 1.28, "Ti": -0.06}, "r²SCAN": {"O": 1.77, "Rh": 1.28, "Ti": -0.06}, "PBEsol": {"O": 1.82, "Rh": 1.19, "Ti": -0.01}}, "isotopes": {"¹⁰³Rh": {"I": "1/2", "γ/2π_MHz/T": -1.348, "natural_abundance_percent": 100.0, "tests_on_radicals": {"with pure d spin": {"all_electron_a_in_HSE06_MHz": 95.3, "VASP's_error_percent": {"HSE06": 2, "r²SCAN": 7, "PBEsol": 1}}}}, "¹⁷O": {"I": "5/2", "γ/2π_MHz/T": -5.774, "Q_barn": -0.0256, "natural_abundance_percent": 0.038, "tests_on_radicals": {"with s-like spin": {"all_electron_a_in_HSE06_MHz": -275, "VASP's_error_percent": {"HSE06": 3, "r²SCAN": 15, "PBEsol": 6}}, "with pure p spin": {"all_electron_a_in_HSE06_MHz": -58.8, "VASP's_error_percent": {"HSE06": 5, "r²SCAN": 69, "PBEsol": 19}}, "VASP's_error_in_b_in_HSE06_percent": 2}}, "⁴⁷Ti": {"I": "5/2", "γ/2π_MHz/T": -2.404, "Q_barn": 0.302, "natural_abundance_percent": 7.44, "tests_on_radicals": {"with pure d spin": {"all_electron_a_in_HSE06_MHz": 54.8, "VASP's_error_percent": {"HSE06": 21, "r²SCAN": -7}}, "with s-like spin": {"all_electron_a_in_HSE06_MHz": -40.1, "VASP's_error_percent": {"HSE06": -18, "r²SCAN": 28, "PBEsol": -20}}, "VASP's_error_in_b_in_HSE06_percent": 6}}}, "about_the_shells": "No symmetry was imposed on the runs. The approximate point group has those of the crystal's operations that keep the nearby atoms within 0.07 Å (0.2 Å in a flexible network, if its bonds match), and the main spins and their couplings within 15%, in HSE06 or on a mesh if one was run. Spins and tensors are averaged over it, since the supercell and its k-point often have less symmetry than the defect. Where they split like nuclei by more than that, the group found is too low. A shell is the nuclei of one element that lie about as far from the defect's middle and whose principal values match within about 5% of the largest, by symmetry or by chance. Its values are their mean, and its place, neighbours and axis are those of one of them. Only the defect's own atoms, those with the most spin and the most strongly coupled are given, and none that lies nearly as close to the defect's image in the next cell. The values are for one frozen structure, whose spin can be gathered on fewer atoms than ESR finds. A real centre that hops or tunnels between like distortions shows their average, and one on another of the host's sites may differ.", "approximate_point_group": "C2", "shells": [{"nucleus": "¹⁰³Rh", "count": 1, "role": "the defect's own and the one with the most spin in HSE06", "place_Å": "0.00 0.00 0.00", "neighbours": "6 O at 1.82 to 1.97 Å", "spin_on_each_atom": {"HSE06": 1.306, "DD-PBE0": 1.285, "r²SCAN": 1.281, "PBEsol": 1.192}, "spin_in_its_sphere_in_HSE06": {"s": 0.003, "p": -0.003, "d": 1.301}, "isotropic_a_MHz": {"HSE06": 31.4, "DD-PBE0": 28.2, "r²SCAN": 27.2, "PBEsol": 20.0}, "core's_part_of_a_in_HSE06_MHz": 10.0, "axial_b_MHz": {"HSE06": 2.39, "DD-PBE0": 1.43, "r²SCAN": 1.02, "PBEsol": 0.76}, "principal_values_in_HSE06_MHz": [36.1, 29.0, 28.9], "axis_of_b_in_HSE06": "0.71 -0.71 0.00"}, {"nucleus": "¹⁷O", "count": 2, "place_Å": "0.84 0.84 -1.37", "from_the_nearest_atom_with_the_most_spin_Å": 1.82, "neighbours": "1 Rh at 1.82 Å and 2 Ti at 2.19 to 2.20 Å", "spin_on_each_atom": {"HSE06": 0.625, "DD-PBE0": 0.562, "r²SCAN": 0.532, "PBEsol": 0.501}, "spin_in_its_sphere_in_HSE06": {"s": 0.01, "p": 0.527}, "isotropic_a_MHz": {"HSE06": -15.3, "DD-PBE0": -10.1, "r²SCAN": -20.5, "PBEsol": -5.58}, "core's_part_of_a_in_HSE06_MHz": 29.6, "axial_b_MHz": {"HSE06": -21.9, "DD-PBE0": -17.4, "r²SCAN": -15.6, "PBEsol": -13.1}, "principal_values_in_HSE06_MHz": [-59.1, 19.2, -6.04], "axis_of_b_in_HSE06": "0.71 -0.71 0.00", "quadrupole_coupling_eQVzz/h_MHz": {"HSE06": 3.65, "DD-PBE0": 2.59, "r²SCAN": 2.3, "PBEsol": 1.69}, "η_in_HSE06": 0.33}, {"nucleus": "¹⁷O", "count": 2, "place_Å": "-0.93 -0.93 -1.45", "from_the_nearest_atom_with_the_most_spin_Å": 1.95, "neighbours": "1 Rh at 1.95 Å and 2 Ti at 1.96 to 1.99 Å", "spin_on_each_atom": {"HSE06": 0.104, "DD-PBE0": 0.123, "r²SCAN": 0.13, "PBEsol": 0.137}, "spin_in_its_sphere_in_HSE06": {"s": 0.001, "p": 0.085}, "isotropic_a_MHz": {"HSE06": -2.25, "DD-PBE0": -1.97, "r²SCAN": -5.02, "PBEsol": -1.16}, "core's_part_of_a_in_HSE06_MHz": 4.81, "axial_b_MHz": {"HSE06": 3.67, "DD-PBE0": 3.84, "r²SCAN": 3.95, "PBEsol": 3.78}, "principal_values_in_HSE06_MHz": [-9.11, 5.09, -2.71], "quadrupole_coupling_eQVzz/h_MHz": {"HSE06": -4.46, "DD-PBE0": -4.0, "r²SCAN": -3.76, "PBEsol": -3.44}, "η_in_HSE06": 0.63}, {"nucleus": "¹⁷O", "count": 2, "place_Å": "1.38 3.16 0.00", "from_the_nearest_atom_with_the_most_spin_Å": 3.44, "neighbours": "3 Ti at 1.94 to 1.99 Å", "spin_on_each_atom": {"HSE06": 0.033, "DD-PBE0": 0.04, "r²SCAN": 0.042, "PBEsol": 0.047}, "spin_in_its_sphere_in_HSE06": {"s": 0.001, "p": 0.03}, "isotropic_a_MHz": {"HSE06": -1.54, "DD-PBE0": -1.4, "r²SCAN": -2.2, "PBEsol": -1.17}, "core's_part_of_a_in_HSE06_MHz": 1.69, "axial_b_MHz": {"HSE06": -1.82, "DD-PBE0": -2.13, "r²SCAN": -2.25, "PBEsol": -2.39}, "principal_values_in_HSE06_MHz": [-5.18, 0.6, -0.06], "axis_of_b_in_HSE06": "0.51 0.86 0.00", "quadrupole_coupling_eQVzz/h_MHz": {"HSE06": -1.41, "DD-PBE0": -1.27, "r²SCAN": -1.15, "PBEsol": -1.04}, "η_in_HSE06": 0.99}, {"nucleus": "¹⁷O", "count": 2, "place_Å": "-1.45 1.34 0.00", "from_the_nearest_atom_with_the_most_spin_Å": 1.97, "neighbours": "1 Rh at 1.97 Å and 2 Ti at 1.97 to 1.98 Å", "spin_on_each_atom": {"HSE06": 0.023, "DD-PBE0": 0.038, "r²SCAN": 0.043, "PBEsol": 0.05}, "spin_in_its_sphere_in_HSE06": {"p": 0.016}, "isotropic_a_MHz": {"HSE06": -0.37, "DD-PBE0": -0.41, "r²SCAN": -1.55, "PBEsol": -0.33}, "core's_part_of_a_in_HSE06_MHz": 0.93, "axial_b_MHz": {"HSE06": -1.51, "DD-PBE0": -1.78, "r²SCAN": -1.86, "PBEsol": -1.69}, "principal_values_in_HSE06_MHz": [-3.39, 2.25, 0.03], "axis_of_b_in_HSE06": "0.33 0.95 0.01", "quadrupole_coupling_eQVzz/h_MHz": {"HSE06": -6.55, "DD-PBE0": -6.13, "r²SCAN": -5.89, "PBEsol": -5.48}, "η_in_HSE06": 0.38}, {"nucleus": "⁴⁷Ti", "count": 2, "place_Å": "-0.13 -0.15 3.06", "from_the_nearest_atom_with_the_most_spin_Å": 3.07, "neighbours": "6 O at 1.80 to 2.19 Å", "spin_on_each_atom": {"HSE06": -0.007, "DD-PBE0": -0.004, "r²SCAN": -0.004, "PBEsol": 0.002}, "spin_in_its_sphere_in_HSE06": {"s": 0.001, "p": 0.003, "d": -0.011}, "isotropic_a_MHz": {"HSE06": -2.15, "DD-PBE0": -2.19, "r²SCAN": -2.24, "PBEsol": -2.14}, "core's_part_of_a_in_HSE06_MHz": -0.18, "axial_b_MHz": {"HSE06": -0.58, "DD-PBE0": -0.61, "r²SCAN": -0.61, "PBEsol": -0.64}, "principal_values_in_HSE06_MHz": [-3.3, -1.72, -1.42], "axis_of_b_in_HSE06": "-0.04 -0.04 1.00", "quadrupole_coupling_eQVzz/h_MHz": {"HSE06": 21.7, "DD-PBE0": 20.5, "r²SCAN": 20.5, "PBEsol": 18.4}, "η_in_HSE06": 0.54}, {"nucleus": "¹⁷O", "count": 4, "place_Å": "-1.43 1.35 2.94", "from_the_nearest_atom_with_the_most_spin_Å": 3.53, "neighbours": "3 Ti at 1.95 to 1.98 Å", "spin_on_each_atom": {"HSE06": 0.016, "DD-PBE0": 0.018, "r²SCAN": 0.02, "PBEsol": 0.022}, "spin_in_its_sphere_in_HSE06": {"p": 0.015}, "isotropic_a_MHz": {"HSE06": -1.04, "DD-PBE0": -0.99, "r²SCAN": -1.43, "PBEsol": -1.03}, "core's_part_of_a_in_HSE06_MHz": 0.83, "axial_b_MHz": {"HSE06": -0.79, "DD-PBE0": -0.72, "r²SCAN": -0.71, "PBEsol": -0.67}, "principal_values_in_HSE06_MHz": [-2.62, -0.59, 0.1], "axis_of_b_in_HSE06": "0.86 0.06 -0.50", "quadrupole_coupling_eQVzz/h_MHz": {"HSE06": 1.84, "DD-PBE0": 1.58, "r²SCAN": 1.47, "PBEsol": 1.15}, "η_in_HSE06": 0.79}, {"nucleus": "¹⁷O", "count": 4, "place_Å": "3.13 1.36 2.93", "from_the_nearest_atom_with_the_most_spin_Å": 4.5, "neighbours": "3 Ti at 1.93 to 1.99 Å", "spin_on_each_atom": {"HSE06": 0.01, "DD-PBE0": 0.011, "r²SCAN": 0.012, "PBEsol": 0.015}, "spin_in_its_sphere_in_HSE06": {"p": 0.009}, "isotropic_a_MHz": {"HSE06": -0.46, "DD-PBE0": -0.38, "r²SCAN": -0.62, "PBEsol": -0.33}, "core's_part_of_a_in_HSE06_MHz": 0.52, "axial_b_MHz": {"HSE06": -0.71, "DD-PBE0": -0.74, "r²SCAN": -0.79, "PBEsol": -0.85}, "principal_values_in_HSE06_MHz": [-1.89, 0.29, 0.21], "axis_of_b_in_HSE06": "0.78 0.45 0.45", "quadrupole_coupling_eQVzz/h_MHz": {"HSE06": 1.52, "DD-PBE0": 1.3, "r²SCAN": 1.19, "PBEsol": 0.96}, "η_in_HSE06": 0.9}], "agreement_between_methods": {"about": "Each is against HSE06. The overlap is 1 − Σ|s − s′|/Σ(|s| + |s′|) over all atoms, and is 1 where their spins are the same. The counts and the mean are over the shells above that have a principal value of 5 MHz or more in HSE06, and the mean is of the changes' sizes, in the principal value whose axis lies nearest to that of HSE06's largest.", "DD-PBE0": {"overlap_of_the_atoms'_spins": 0.95, "shells_with_the_same_sign_of_a": "4 of 4", "same_strongest_shell": true, "mean_change_in_the_largest_principal_value_percent": 16}, "r²SCAN": {"overlap_of_the_atoms'_spins": 0.93, "shells_with_the_same_sign_of_a": "4 of 4", "same_strongest_shell": true, "mean_change_in_the_largest_principal_value_percent": 30}, "PBEsol": {"overlap_of_the_atoms'_spins": 0.88, "shells_with_the_same_sign_of_a": "4 of 4", "same_strongest_shell": true, "mean_change_in_the_largest_principal_value_percent": 30}}, "host_crystal": {"space_group": "P4_2/mnm", "primitive_cell_Å": ["0.0000 0.0000 2.9532", "4.5962 0.0000 0.0000", "0.0000 4.5962 0.0000"], "supercell_matrix": [[3, 0, 2], [-3, 2, 0], [-3, 0, 2]], "nearest_image_Å": 12.8}, "run_times": ["a rough start in PBEsol or PBEsol+U, an HSE06 relaxation, and the couplings in HSE06 and then in the three other methods, in VASP (144 atoms): 12,253 s on 16 vCPUs (AMD EPYC).", "a rough start in PBEsol or PBEsol+U and an HSE06 relaxation of the other state, in VASP (144 atoms): 6,382 s on 16 vCPUs (AMD EPYC)."]}